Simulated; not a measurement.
{"pair": "B–Kr", "atomic_numbers": [5, 36], "series": ["Short-range repulsion between B and another atom", "Short-range repulsion between Kr and another atom"], "about": "The energy of two neutral atoms as they're pushed together, over that of the separate atoms in the same method. It sets how an ion scatters and slows in plasma etching, sputtering and implantation. Each value is that of the lowest electronic state found with the nuclei at rest. A real collision can be too fast to stay in that state, and can eject electrons, and in a solid the neighbours change the last few eV.", "method": "All-electron calculations in PySCF, spin-unrestricted, with scalar relativity (spin-free X2C), Gaussian nuclei, density fitting and no spin–orbit coupling. The basis is Dyall's uncontracted all-electron triple-zeta one, to which we added even-tempered diffuse functions, and d and f functions in its gaps. It has no counterpoise correction. Of the functionals, r²SCAN is the main one, and only ωB97M-V has a term for dispersion.", "search": "At each distance r²SCAN searched the spins and the numbers of filled σ, π, δ and φ orbitals, in the like double-zeta basis, with real orbitals and the symmetry C2v. It moved one electron at a time, tried the neighbouring distances' configurations and orbitals, and tried opposite spins on the two atoms. The other methods ranked up to twelve of its configurations within 2 eV of its lowest, in that basis. Its own lowest few and each of theirs were then run in the triple-zeta basis, where each method gives its lowest. They all start from r²SCAN's orbitals, so they can miss a state that it puts higher or lacks, as where Hartree–Fock would part the two spins further, or slide into another of the same symmetry. No solution's stability was tested, so one may be a saddle point, and too high. For each free atom, up to eight within 2 eV were run in every method. A d-block atom was also run from every high-spin filling of its s and d orbitals, and of their hybrids. Under about 100 eV, Hartree–Fock then made a like search of its own for the pair, and gives the lower of its two results. MP2 and CCSD(T) weren't run on that search's states.", "correlated_methods": "CCSD(T) is unrestricted MP2 in the triple-zeta basis, plus the difference between CCSD(T) and MP2 in the double-zeta one, without its highest empty orbitals. For the pair it's the lowest over the configurations that are lowest in r²SCAN, ωB97M-V or MP2. A run with an amplitude over 0.6 has broken down, and isn't counted, for the pair or for an atom. CCSD(T) also needs the same Hartree–Fock determinant in both bases. So under 100 eV it isn't given where a jump in the difference between their MP2 correlation energies suggests otherwise, as at about 0.2% of points. MP2 and CCSD(T) correlate the outer 31 of the 41 electrons, and are given only at distances where a gap still lies between those and the rest. In MP2 tests of four heavy pairs that freeze shallow shells, that raised the repulsion by up to 4% at 20 to 110 eV, and by up to 16% at a few eV.", "formulas": "ZBL, Kr–C and Molière aren't calculations of this pair. They're the general screened Coulomb formulas that simulators of sputtering and implantation use, with the last two on Firsov's screening length, as in SDTrimSP's manual (Mutzke et al., report IPP 2019-02).", "numerical_checks": "A sample of 89 pairs was searched again, about twice as widely. Atoms with open d shells are the hardest to search, and there is one such atom in 39 of those pairs, and two in 14. Of the sample's 1845 distances, the second search was over 0.05 eV lower at 5 (at worst by 0.08 eV, for Mg–La at 2.2 Å, or 4% of its energy of 2.11 eV), and the first at 4 (at worst by 0.12 eV, for Br–Zr at 2 Å, or 7.1% of its energy of -1.67 eV). At 24 test geometries of 12 pairs, a much finer grid, exact integrals on the same density, and dropping fewer nearly dependent functions each moved r²SCAN's repulsion by at most 0.004 eV, and at most 0.7%.", "lab_check": "This sort of pair hasn't been checked against measurements, which we have only for pairs of noble gases. Pairs of noble gases missed our check against 26 curves of 14 pairs, which were fitted to the scattering of fast beams between 1954 and 1974, and mostly come from one review (Leonas, Sov. Phys. Usp. 15, 266 (1973)). At the middles of those curves, from 0.4 to 78 eV, r²SCAN's closest approach is off by a mean 5.4% (the mark was 5%, the signed mean is +3.7% and the worst 13%), CCSD(T)'s by 5.4% and the ZBL formula's by 9.7%. In its changes between pairs, of a mean 0.61 Å, r²SCAN is off by 21% (the mark was a third), with the right sign in 219 of the 222 over 0.1 Å.", "free_atoms_in_r²SCAN": {"B": {"spin": 1, "highest_filled_level_eV": -4.58}, "Kr": {"spin": 0, "highest_filled_level_eV": -9.65}}, "energies_eV": [{"distance_Å": 0.125, "r²SCAN": 8572.3, "LDA": 8565.8, "PBE0": 8571.2, "ωB97M-V": 8573.3, "Hartree–Fock": 8576.0, "MP2": 8572.9, "CCSD(T)": 8573.2, "ZBL": 8667.3, "Kr–C": 8701.9, "Molière": 8329.5}, {"distance_Å": 0.15, "r²SCAN": 6185.7, "LDA": 6179.9, "PBE0": 6184.8, "ωB97M-V": 6186.5, "Hartree–Fock": 6188.6, "MP2": 6185.7, "CCSD(T)": 6186.0, "ZBL": 6306.1, "Kr–C": 6333.3, "Molière": 6071.7}, {"distance_Å": 0.2, "r²SCAN": 3552.0, "LDA": 3546.8, "PBE0": 3551.3, "ωB97M-V": 3552.8, "Hartree–Fock": 3554.4, "MP2": 3551.6, "CCSD(T)": 3551.8, "ZBL": 3666.8, "Kr–C": 3705.7, "Molière": 3572.9}, {"distance_Å": 0.25, "r²SCAN": 2268.0, "LDA": 2262.4, "PBE0": 2267.4, "ωB97M-V": 2268.9, "Hartree–Fock": 2271.3, "MP2": 2268.0, "CCSD(T)": 2268.3, "ZBL": 2313.3, "Kr–C": 2363.3, "Molière": 2307.6}, {"distance_Å": 0.3, "r²SCAN": 1561.1, "LDA": 1555.3, "PBE0": 1561.1, "ωB97M-V": 1562.7, "Hartree–Fock": 1567.1, "MP2": 1562.6, "CCSD(T)": 1563.2, "ZBL": 1541.0, "Kr–C": 1593.6, "Molière": 1588.4}, {"distance_Å": 0.35, "r²SCAN": 1104.3, "LDA": 1099.3, "PBE0": 1104.5, "ωB97M-V": 1105.9, "Hartree–Fock": 1110.3, "MP2": 1106.1, "CCSD(T)": 1106.8, "ZBL": 1068.5, "Kr–C": 1117.6, "Molière": 1144.3}, {"distance_Å": 0.4, "r²SCAN": 787.3, "LDA": 783.3, "PBE0": 787.4, "ωB97M-V": 788.5, "Hartree–Fock": 791.4, "MP2": 788.3, "CCSD(T)": 788.9, "ZBL": 764.4, "Kr–C": 807.1, "Molière": 852.5}, {"distance_Å": 0.45, "r²SCAN": 571.7, "LDA": 568.3, "PBE0": 571.8, "ωB97M-V": 572.7, "Hartree–Fock": 575.0, "MP2": 572.3, "CCSD(T)": 572.8, "ZBL": 560.8, "Kr–C": 596.5, "Molière": 651.2}, {"distance_Å": 0.5, "r²SCAN": 424.5, "LDA": 421.5, "PBE0": 424.6, "ωB97M-V": 425.5, "Hartree–Fock": 427.5, "MP2": 425.0, "CCSD(T)": 425.5, "ZBL": 420.1, "Kr–C": 449.2, "Molière": 507.0}, {"distance_Å": 0.6, "r²SCAN": 250.3, "LDA": 247.7, "PBE0": 250.5, "ωB97M-V": 251.2, "Hartree–Fock": 253.1, "MP2": 250.8, "CCSD(T)": 251.3, "ZBL": 247.8, "Kr–C": 266.7, "Molière": 320.0}, {"distance_Å": 0.7, "r²SCAN": 158.8, "LDA": 156.6, "PBE0": 158.9, "ωB97M-V": 159.7, "Hartree–Fock": 161.4, "MP2": 159.3, "CCSD(T)": 159.8, "ZBL": 153.8, "Kr–C": 166.2, "Molière": 209.7}, {"distance_Å": 0.8, "r²SCAN": 104.5, "LDA": 102.0, "PBE0": 104.4, "ωB97M-V": 104.7, "Hartree–Fock": 107.0, "MP2": 104.5, "CCSD(T)": 104.9, "ZBL": 99.23, "Kr–C": 107.5, "Molière": 140.8}, {"distance_Å": 0.9, "r²SCAN": 68.55, "LDA": 66.35, "PBE0": 68.4, "ωB97M-V": 68.69, "Hartree–Fock": 71.03, "MP2": 68.5, "CCSD(T)": 68.99, "ZBL": 65.92, "Kr–C": 71.59, "Molière": 96.23}, {"distance_Å": 1.0, "r²SCAN": 44.69, "LDA": 42.78, "PBE0": 44.54, "ωB97M-V": 44.79, "Hartree–Fock": 46.9, "MP2": 44.65, "CCSD(T)": 45.1, "ZBL": 44.84, "Kr–C": 48.82, "Molière": 66.65}, {"distance_Å": 1.1, "r²SCAN": 29.06, "LDA": 27.44, "PBE0": 28.94, "ωB97M-V": 29.16, "Hartree–Fock": 31.01, "MP2": 29.06, "CCSD(T)": 29.45, "ZBL": 31.09, "Kr–C": 33.92, "Molière": 46.65}, {"distance_Å": 1.2, "r²SCAN": 18.97, "LDA": 17.6, "PBE0": 18.88, "ωB97M-V": 19.08, "Hartree–Fock": 20.69, "MP2": 19.01, "CCSD(T)": 19.34, "ZBL": 21.93, "Kr–C": 23.93, "Molière": 32.93}, {"distance_Å": 1.3, "r²SCAN": 12.51, "LDA": 11.34, "PBE0": 12.43, "ωB97M-V": 12.63, "Hartree–Fock": 13.88, "MP2": 12.59, "CCSD(T)": 12.85, "ZBL": 15.69, "Kr–C": 17.08, "Molière": 23.41}, {"distance_Å": 1.4, "r²SCAN": 8.365, "LDA": 7.371, "PBE0": 8.312, "ωB97M-V": 8.512, "Hartree–Fock": 9.499, "MP2": 8.479, "CCSD(T)": 8.693, "ZBL": 11.37, "Kr–C": 12.32, "Molière": 16.74}, {"distance_Å": 1.5, "r²SCAN": 5.693, "LDA": 4.836, "PBE0": 5.66, "ωB97M-V": 5.868, "Hartree–Fock": 6.71, "MP2": 5.842, "CCSD(T)": 6.01, "ZBL": 8.347, "Kr–C": 8.952, "Molière": 12.03}, {"distance_Å": 1.6, "r²SCAN": 3.946, "LDA": 3.195, "PBE0": 3.929, "ωB97M-V": 4.145, "Hartree–Fock": 4.96, "MP2": 4.128, "CCSD(T)": 4.26, "ZBL": 6.195, "Kr–C": 6.549, "Molière": 8.688}, {"distance_Å": 1.8, "r²SCAN": 1.982, "LDA": 1.38, "PBE0": 1.982, "ωB97M-V": 2.201, "Hartree–Fock": 3.004, "MP2": 2.214, "CCSD(T)": 2.293, "ZBL": 3.518, "Kr–C": 3.56, "Molière": 4.581}, {"distance_Å": 2.0, "r²SCAN": 1.019, "LDA": 0.524, "PBE0": 1.025, "ωB97M-V": 1.218, "Hartree–Fock": 1.872, "MP2": 1.258, "CCSD(T)": 1.306, "ZBL": 2.072, "Kr–C": 1.967, "Molière": 2.445}, {"distance_Å": 2.2, "r²SCAN": 0.511, "LDA": 0.108, "PBE0": 0.52, "ωB97M-V": 0.669, "Hartree–Fock": 1.177, "MP2": 0.719, "CCSD(T)": 0.747, "ZBL": 1.258, "Kr–C": 1.099, "Molière": 1.319}, {"distance_Å": 2.4, "r²SCAN": 0.241, "LDA": -0.082, "PBE0": 0.249, "ωB97M-V": 0.35, "Hartree–Fock": 0.727, "MP2": 0.396, "CCSD(T)": 0.414, "ZBL": 0.785, "Kr–C": 0.62, "Molière": 0.717}, {"distance_Å": 2.6, "r²SCAN": 0.1, "LDA": -0.151, "PBE0": 0.108, "ωB97M-V": 0.168, "Hartree–Fock": 0.438, "MP2": 0.202, "CCSD(T)": 0.216, "ZBL": 0.5, "Kr–C": 0.353, "Molière": 0.393}, {"distance_Å": 2.8, "r²SCAN": 0.029, "LDA": -0.159, "PBE0": 0.037, "ωB97M-V": 0.067, "Hartree–Fock": 0.258, "MP2": 0.091, "CCSD(T)": 0.101, "ZBL": 0.325, "Kr–C": 0.202, "Molière": 0.216}, {"distance_Å": 3.0, "r²SCAN": -0.003, "LDA": -0.142, "PBE0": 0.005, "ωB97M-V": 0.015, "Hartree–Fock": 0.149, "MP2": 0.03, "CCSD(T)": 0.038, "ZBL": 0.214, "Kr–C": 0.116, "Molière": 0.12}], "closest_approach": {"about": "The turning point of a head-on collision with that energy in the centre-of-mass frame, by interpolating each method's energies.", "values": [{"energy_eV": 1, "distance_Å": {"r²SCAN": 2.006, "LDA": 1.871, "PBE0": 2.008, "ωB97M-V": 2.067, "Hartree–Fock": 2.268, "MP2": 2.083, "CCSD(T)": 2.096, "ZBL": 2.296, "Kr–C": 2.233, "Molière": 2.29}, "formulas'_errors_in_%_of_r²SCAN's_distance": {"ZBL": 14.5, "Kr–C": 11.3, "Molière": 14.2}, "of_the_methods_but_Hartree–Fock": {"spread_in_%_of_r²SCAN's_distance": 11.2, "against_ZBL": "all stop the atoms closer together"}}, {"energy_eV": 3, "distance_Å": {"r²SCAN": 1.678, "LDA": 1.615, "PBE0": 1.677, "ωB97M-V": 1.7, "Hartree–Fock": 1.801, "MP2": 1.699, "CCSD(T)": 1.71, "ZBL": 1.859, "Kr–C": 1.857, "Molière": 1.934}, "formulas'_errors_in_%_of_r²SCAN's_distance": {"ZBL": 10.8, "Kr–C": 10.7, "Molière": 15.3}, "of_the_methods_but_Hartree–Fock": {"spread_in_%_of_r²SCAN's_distance": 5.7, "against_ZBL": "all stop the atoms closer together"}}, {"energy_eV": 10, "distance_Å": {"r²SCAN": 1.355, "LDA": 1.329, "PBE0": 1.354, "ωB97M-V": 1.359, "Hartree–Fock": 1.386, "MP2": 1.358, "CCSD(T)": 1.364, "ZBL": 1.441, "Kr–C": 1.465, "Molière": 1.557}, "formulas'_errors_in_%_of_r²SCAN's_distance": {"ZBL": 6.4, "Kr–C": 8.1, "Molière": 14.9}, "of_the_methods_but_Hartree–Fock": {"spread_in_%_of_r²SCAN's_distance": 2.5, "against_ZBL": "all stop the atoms closer together"}}, {"energy_eV": 30, "distance_Å": {"r²SCAN": 1.093, "LDA": 1.08, "PBE0": 1.092, "ωB97M-V": 1.093, "Hartree–Fock": 1.108, "MP2": 1.093, "CCSD(T)": 1.096, "ZBL": 1.11, "Kr–C": 1.135, "Molière": 1.227}, "formulas'_errors_in_%_of_r²SCAN's_distance": {"ZBL": 1.6, "Kr–C": 3.9, "Molière": 12.3}, "of_the_methods_but_Hartree–Fock": {"spread_in_%_of_r²SCAN's_distance": 1.4, "against_ZBL": "all stop the atoms closer together"}}, {"energy_eV": 100, "distance_Å": {"r²SCAN": 0.81, "LDA": 0.805, "PBE0": 0.81, "ωB97M-V": 0.811, "Hartree–Fock": 0.817, "MP2": 0.81, "CCSD(T)": 0.812, "ZBL": 0.798, "Kr–C": 0.817, "Molière": 0.89}, "formulas'_errors_in_%_of_r²SCAN's_distance": {"ZBL": -1.5, "Kr–C": 0.8, "Molière": 9.8}, "of_the_methods_but_Hartree–Fock": {"spread_in_%_of_r²SCAN's_distance": 0.8, "against_ZBL": "all stop the atoms farther apart"}}, {"energy_eV": 300, "distance_Å": {"r²SCAN": 0.564, "LDA": 0.562, "PBE0": 0.564, "ωB97M-V": 0.565, "Hartree–Fock": 0.566, "MP2": 0.564, "CCSD(T)": 0.565, "ZBL": 0.562, "Kr–C": 0.577, "Molière": 0.615}, "formulas'_errors_in_%_of_r²SCAN's_distance": {"ZBL": -0.2, "Kr–C": 2.2, "Molière": 9.0}, "of_the_methods_but_Hartree–Fock": {"spread_in_%_of_r²SCAN's_distance": 0.4, "against_ZBL": "they disagree on the sign"}}, {"energy_eV": 1000, "distance_Å": {"r²SCAN": 0.3645, "LDA": 0.3638, "PBE0": 0.3645, "ωB97M-V": 0.3647, "Hartree–Fock": 0.3653, "MP2": 0.3647, "CCSD(T)": 0.3648, "ZBL": 0.3596, "Kr–C": 0.3666, "Molière": 0.3723}, "formulas'_errors_in_%_of_r²SCAN's_distance": {"ZBL": -1.4, "Kr–C": 0.6, "Molière": 2.1}, "of_the_methods_but_Hartree–Fock": {"spread_in_%_of_r²SCAN's_distance": 0.3, "against_ZBL": "all stop the atoms farther apart"}}, {"energy_eV": 3000, "distance_Å": {"r²SCAN": 0.2177, "LDA": 0.2175, "PBE0": 0.2177, "ωB97M-V": 0.2177, "Hartree–Fock": 0.2178, "MP2": 0.2177, "CCSD(T)": 0.2177, "ZBL": 0.2209, "Kr–C": 0.2226, "Molière": 0.219}, "formulas'_errors_in_%_of_r²SCAN's_distance": {"ZBL": 1.5, "Kr–C": 2.2, "Molière": 0.6}, "of_the_methods_but_Hartree–Fock": {"spread_in_%_of_r²SCAN's_distance": 0.1, "against_ZBL": "all stop the atoms closer together"}}]}, "momentum_transfer_cross_section": {"about": "The classical scattering integral of 1 − cos θ over the impact area, at that energy in the centre-of-mass frame, by our own quadrature. A calculated curve counts only where it's positive, so the pair's attraction is left out. The nuclear stopping is the energy that the moving atom loses to one at rest, integrated over the impact area, and so is that area times half its loss in a head-on collision. It's for the elements' mean masses, and leaves out electronic stopping.", "values": [{"energy_eV": 100, "area_Å²": {"r²SCAN": 2.53, "LDA": 2.49, "PBE0": 2.52, "ωB97M-V": 2.53, "Hartree–Fock": 2.57, "MP2": 2.52, "CCSD(T)": 2.53, "ZBL": 2.48, "Kr–C": 2.6, "Molière": 3.09}, "formulas'_errors_in_%_of_r²SCAN's_area": {"ZBL": -1.8, "Kr–C": 3.1, "Molière": 22.2}, "nuclear_stopping": {"B on Kr": {"energy_in_the_laboratory_eV": 113, "eV_Å²": {"r²SCAN": 57.7, "ZBL": 56.7}}, "Kr on B": {"energy_in_the_laboratory_eV": 875, "eV_Å²": {"r²SCAN": 447.0, "ZBL": 440.0}}}}, {"energy_eV": 300, "area_Å²": {"r²SCAN": 1.31, "LDA": 1.3, "PBE0": 1.31, "ωB97M-V": 1.32, "Hartree–Fock": 1.33, "MP2": 1.32, "CCSD(T)": 1.32, "ZBL": 1.29, "Kr–C": 1.35, "Molière": 1.58}, "formulas'_errors_in_%_of_r²SCAN's_area": {"ZBL": -2.1, "Kr–C": 2.8, "Molière": 20.1}, "nuclear_stopping": {"B on Kr": {"energy_in_the_laboratory_eV": 339, "eV_Å²": {"r²SCAN": 90.1, "ZBL": 88.2}}, "Kr on B": {"energy_in_the_laboratory_eV": 2626, "eV_Å²": {"r²SCAN": 698.0, "ZBL": 684.0}}}}, {"energy_eV": 1000, "area_Å²": {"r²SCAN": 0.568, "LDA": 0.566, "PBE0": 0.569, "ωB97M-V": 0.569, "Hartree–Fock": 0.571, "MP2": 0.569, "CCSD(T)": 0.569, "ZBL": 0.558, "Kr–C": 0.584, "Molière": 0.632}, "formulas'_errors_in_%_of_r²SCAN's_area": {"ZBL": -1.8, "Kr–C": 2.8, "Molière": 11.3}, "nuclear_stopping": {"B on Kr": {"energy_in_the_laboratory_eV": 1129, "eV_Å²": {"r²SCAN": 130.0, "ZBL": 127.0}}, "Kr on B": {"energy_in_the_laboratory_eV": 8752, "eV_Å²": {"r²SCAN": 1010.0, "ZBL": 988.0}}}}, {"energy_eV": 3000, "area_Å²": {"r²SCAN": 0.229, "LDA": 0.228, "PBE0": 0.229, "ωB97M-V": 0.229, "Hartree–Fock": 0.229, "MP2": 0.229, "CCSD(T)": 0.229, "ZBL": 0.228, "Kr–C": 0.235, "Molière": 0.235}, "formulas'_errors_in_%_of_r²SCAN's_area": {"ZBL": -0.1, "Kr–C": 2.8, "Molière": 2.9}, "nuclear_stopping": {"B on Kr": {"energy_in_the_laboratory_eV": 3387, "eV_Å²": {"r²SCAN": 157.0, "ZBL": 157.0}}, "Kr on B": {"energy_in_the_laboratory_eV": 26256, "eV_Å²": {"r²SCAN": 1210.0, "ZBL": 1210.0}}}}]}, "electronic_states": {"about": "In r²SCAN. The screening is the energy as a share of the bare nuclei's repulsion. The spin is the excess of electrons with one spin over those with the other, or 2S. Where S² is well over S(S + 1), the determinant mixes several spin states, and its spin needn't be the true ground state's. Other methods' spins are given where their lowest configuration's differs. A dipole is positive if the second atom's end is. The next configuration's energy is over the lowest's, and is given only where one that was run lies within 1 eV. It has to differ in its numbers of σ, π, δ or φ electrons, or of doubly filled orbitals.", "values": [{"distance_Å": 0.125, "screening": 0.413, "electrons": "19 σ, 18 π, 4 δ", "spin": 3, "S²": 3.75, "highest_filled_level_eV": -3.44, "dipole_D": 0.44, "starts_tried": 15}, {"distance_Å": 0.15, "screening": 0.358, "electrons": "19 σ, 18 π, 4 δ", "spin": 3, "S²": 3.75, "highest_filled_level_eV": -3.38, "dipole_D": 0.26, "starts_tried": 15}, {"distance_Å": 0.2, "screening": 0.274, "electrons": "19 σ, 18 π, 4 δ", "spin": 3, "S²": 3.76, "highest_filled_level_eV": -3.35, "dipole_D": 0.06, "next_configuration_eV": 0.97, "starts_tried": 15}, {"distance_Å": 0.25, "screening": 0.219, "electrons": "19 σ, 18 π, 4 δ", "spin": 3, "S²": 3.76, "highest_filled_level_eV": -3.38, "dipole_D": 0.06, "next_configuration_eV": 0.85, "starts_tried": 15}, {"distance_Å": 0.3, "screening": 0.181, "electrons": "19 σ, 18 π, 4 δ", "spin": 3, "S²": 3.76, "highest_filled_level_eV": -3.26, "dipole_D": -0.24, "next_configuration_eV": 0.88, "starts_tried": 15}, {"distance_Å": 0.35, "screening": 0.149, "electrons": "19 σ, 18 π, 4 δ", "spin": 3, "S²": 3.76, "highest_filled_level_eV": -3.09, "dipole_D": -1.18, "starts_tried": 15}, {"distance_Å": 0.4, "screening": 0.122, "electrons": "19 σ, 18 π, 4 δ", "spin": 3, "S²": 3.75, "highest_filled_level_eV": -3.13, "dipole_D": -1.05, "starts_tried": 15}, {"distance_Å": 0.45, "screening": 0.0992, "electrons": "19 σ, 18 π, 4 δ", "spin": 3, "S²": 3.75, "highest_filled_level_eV": -3.11, "dipole_D": -0.99, "starts_tried": 15}, {"distance_Å": 0.5, "screening": 0.0819, "electrons": "19 σ, 18 π, 4 δ", "spin": 3, "S²": 3.75, "highest_filled_level_eV": -3.09, "dipole_D": -0.96, "starts_tried": 15}, {"distance_Å": 0.6, "screening": 0.0579, "electrons": "19 σ, 18 π, 4 δ", "spin": 3, "S²": 3.76, "highest_filled_level_eV": -3.39, "dipole_D": -0.78, "starts_tried": 14}, {"distance_Å": 0.7, "screening": 0.0429, "electrons": "19 σ, 18 π, 4 δ", "spin": 3, "S²": 3.76, "highest_filled_level_eV": -3.25, "dipole_D": -0.62, "next_configuration_eV": 0.79, "starts_tried": 12}, {"distance_Å": 0.8, "screening": 0.0322, "electrons": "20 σ, 17 π, 4 δ", "spin": 1, "S²": 0.76, "highest_filled_level_eV": -3.58, "dipole_D": 3.1, "spin_in_other_methods": {"Hartree–Fock": 3}, "next_configuration_eV": 0.18, "starts_tried": 12}, {"distance_Å": 0.9, "screening": 0.0238, "electrons": "20 σ, 17 π, 4 δ", "spin": 1, "S²": 0.76, "highest_filled_level_eV": -3.36, "dipole_D": 3.84, "next_configuration_eV": 0.72, "starts_tried": 11}, {"distance_Å": 1.0, "screening": 0.0172, "electrons": "20 σ, 17 π, 4 δ", "spin": 1, "S²": 0.76, "highest_filled_level_eV": -3.29, "dipole_D": 4.38, "next_configuration_eV": 0.8, "starts_tried": 11}, {"distance_Å": 1.1, "screening": 0.0123, "electrons": "20 σ, 17 π, 4 δ", "spin": 1, "S²": 0.76, "highest_filled_level_eV": -3.31, "dipole_D": 4.85, "next_configuration_eV": 0.67, "starts_tried": 11}, {"distance_Å": 1.2, "screening": 0.00878, "electrons": "20 σ, 17 π, 4 δ", "spin": 1, "S²": 0.76, "highest_filled_level_eV": -3.37, "dipole_D": 5.22, "next_configuration_eV": 0.49, "starts_tried": 11}, {"distance_Å": 1.3, "screening": 0.00627, "electrons": "20 σ, 17 π, 4 δ", "spin": 1, "S²": 0.76, "highest_filled_level_eV": -3.42, "dipole_D": 5.47, "spin_in_other_methods": {"Hartree–Fock": 3}, "next_configuration_eV": 0.35, "starts_tried": 12}, {"distance_Å": 1.4, "screening": 0.00452, "electrons": "20 σ, 17 π, 4 δ", "spin": 1, "S²": 0.76, "highest_filled_level_eV": -3.46, "dipole_D": 5.57, "spin_in_other_methods": {"Hartree–Fock": 3}, "next_configuration_eV": 0.3, "starts_tried": 11}, {"distance_Å": 1.5, "screening": 0.00329, "electrons": "20 σ, 17 π, 4 δ", "spin": 1, "S²": 0.76, "highest_filled_level_eV": -3.49, "dipole_D": 5.51, "spin_in_other_methods": {"Hartree–Fock": 3}, "next_configuration_eV": 0.33, "starts_tried": 11}, {"distance_Å": 1.6, "screening": 0.00244, "electrons": "20 σ, 17 π, 4 δ", "spin": 1, "S²": 0.76, "highest_filled_level_eV": -3.51, "dipole_D": 5.28, "spin_in_other_methods": {"Hartree–Fock": 3}, "next_configuration_eV": 0.46, "starts_tried": 10}, {"distance_Å": 1.8, "screening": 0.00138, "electrons": "20 σ, 17 π, 4 δ", "spin": 1, "S²": 0.76, "highest_filled_level_eV": -3.59, "dipole_D": 4.53, "next_configuration_eV": 0.87, "starts_tried": 9}, {"distance_Å": 2.0, "screening": 0.000786, "electrons": "20 σ, 17 π, 4 δ", "spin": 1, "S²": 0.76, "highest_filled_level_eV": -3.71, "dipole_D": 3.61, "starts_tried": 8}, {"distance_Å": 2.2, "screening": 0.000434, "electrons": "20 σ, 17 π, 4 δ", "spin": 1, "S²": 0.76, "highest_filled_level_eV": -3.88, "dipole_D": 2.75, "starts_tried": 7}, {"distance_Å": 2.4, "screening": 0.000223, "electrons": "20 σ, 17 π, 4 δ", "spin": 1, "S²": 0.76, "highest_filled_level_eV": -4.04, "dipole_D": 2.02, "starts_tried": 7}, {"distance_Å": 2.6, "screening": 0.000101, "electrons": "20 σ, 17 π, 4 δ", "spin": 1, "S²": 0.76, "highest_filled_level_eV": -4.19, "dipole_D": 1.43, "next_configuration_eV": 0.76, "starts_tried": 7}, {"distance_Å": 2.8, "screening": 3.18e-05, "electrons": "20 σ, 17 π, 4 δ", "spin": 1, "S²": 0.76, "highest_filled_level_eV": -4.32, "dipole_D": 0.98, "next_configuration_eV": 0.48, "starts_tried": 7}, {"distance_Å": 3.0, "screening": -4.01e-06, "electrons": "20 σ, 17 π, 4 δ", "spin": 1, "S²": 0.76, "highest_filled_level_eV": -4.41, "dipole_D": 0.66, "next_configuration_eV": 0.29, "starts_tried": 7}]}, "convergence_with_the_basis": [{"distance_Å": 0.2, "r²SCAN_eV": {"double_zeta": 3563.0, "triple_zeta": 3552.0, "quadruple_zeta": 3550.7}, "triple_over_quadruple_in_%": 0.0}, {"distance_Å": 0.6, "r²SCAN_eV": {"double_zeta": 251.5, "triple_zeta": 250.3, "quadruple_zeta": 250.1}, "triple_over_quadruple_in_%": 0.1}, {"distance_Å": 1.1, "r²SCAN_eV": {"double_zeta": 29.44, "triple_zeta": 29.06, "quadruple_zeta": 28.99}, "triple_over_quadruple_in_%": 0.2}, {"distance_Å": 1.6, "r²SCAN_eV": {"double_zeta": 4.062, "triple_zeta": 3.946, "quadruple_zeta": 3.931}, "triple_over_quadruple_in_%": 0.4}], "against_VASP": {"about": "How close VASP's PAW files can come. These are other runs than those above: r²SCAN without spin and with Fermi smearing of 0.3 eV, for the pair and its atoms, so that both codes treat spin and occupations alike. The values are free energies. VASP had its PBE-made files, a cubic box of 11 Å and the stated cutoff. Its error is against PySCF with all electrons, and includes those of its frozen cores, its overlapping spheres, its cutoff and its box, and that of PySCF's basis. The box's reached 3.5% in tests with Cs, at 3 eV. VASP's error is given as a percentage only where the all-electron repulsion is over 3 eV. A null is a run that didn't converge or finish, as VASP's may not where its spheres overlap far.", "values": [{"distance_Å": 0.6, "all_electrons_eV": 250.9, "VASP_eV": {"B and Kr at 400 eV": 218.7, "B_h_GW and Kr_GW at 900 eV": 205.5}, "error_in_%": {"B and Kr at 400 eV": -12.8, "B_h_GW and Kr_GW at 900 eV": -18.1}}, {"distance_Å": 0.7, "all_electrons_eV": 159.3, "VASP_eV": {"B and Kr at 400 eV": 151.4, "B_h_GW and Kr_GW at 900 eV": 143.1}, "error_in_%": {"B and Kr at 400 eV": -4.9, "B_h_GW and Kr_GW at 900 eV": -10.2}}, {"distance_Å": 0.8, "all_electrons_eV": 104.3, "VASP_eV": {"B and Kr at 400 eV": 103.2, "B_h_GW and Kr_GW at 900 eV": 99.49}, "error_in_%": {"B and Kr at 400 eV": -1.0, "B_h_GW and Kr_GW at 900 eV": -4.6}}, {"distance_Å": 0.9, "all_electrons_eV": 68.39, "VASP_eV": {"B and Kr at 400 eV": 68.95, "B_h_GW and Kr_GW at 900 eV": 67.51}, "error_in_%": {"B and Kr at 400 eV": 0.8, "B_h_GW and Kr_GW at 900 eV": -1.3}}, {"distance_Å": 1.0, "all_electrons_eV": 44.53, "VASP_eV": {"B and Kr at 400 eV": 45.21, "B_h_GW and Kr_GW at 900 eV": 44.56}, "error_in_%": {"B and Kr at 400 eV": 1.5, "B_h_GW and Kr_GW at 900 eV": 0.1}}, {"distance_Å": 1.1, "all_electrons_eV": 28.9, "VASP_eV": {"B and Kr at 400 eV": 29.34, "B_h_GW and Kr_GW at 900 eV": 28.95}, "error_in_%": {"B and Kr at 400 eV": 1.5, "B_h_GW and Kr_GW at 900 eV": 0.2}}, {"distance_Å": 1.2, "all_electrons_eV": 18.82, "VASP_eV": {"B and Kr at 400 eV": 19.04, "B_h_GW and Kr_GW at 900 eV": 18.79}, "error_in_%": {"B and Kr at 400 eV": 1.2, "B_h_GW and Kr_GW at 900 eV": -0.1}}, {"distance_Å": 1.3, "all_electrons_eV": 12.38, "VASP_eV": {"B and Kr at 400 eV": 12.48, "B_h_GW and Kr_GW at 900 eV": 12.33}, "error_in_%": {"B and Kr at 400 eV": 0.8, "B_h_GW and Kr_GW at 900 eV": -0.3}}, {"distance_Å": 1.4, "all_electrons_eV": 8.256, "VASP_eV": {"B and Kr at 400 eV": 8.318, "B_h_GW and Kr_GW at 900 eV": 8.225}, "error_in_%": {"B and Kr at 400 eV": 0.8, "B_h_GW and Kr_GW at 900 eV": -0.4}}, {"distance_Å": 1.5, "all_electrons_eV": 5.607, "VASP_eV": {"B and Kr at 400 eV": 5.657, "B_h_GW and Kr_GW at 900 eV": 5.586}, "error_in_%": {"B and Kr at 400 eV": 0.9, "B_h_GW and Kr_GW at 900 eV": -0.4}}, {"distance_Å": 1.6, "all_electrons_eV": 3.88, "VASP_eV": {"B and Kr at 400 eV": 3.922, "B_h_GW and Kr_GW at 900 eV": 3.866}, "error_in_%": {"B and Kr at 400 eV": 1.1, "B_h_GW and Kr_GW at 900 eV": -0.4}}, {"distance_Å": 1.8, "all_electrons_eV": 1.945, "VASP_eV": {"B and Kr at 400 eV": 1.971, "B_h_GW and Kr_GW at 900 eV": 1.939}}]}, "run_times": ["a free atom's levels in PySCF, in r²SCAN and then Hartree–Fock, to choose its frozen core, 2 runs (1 atoms): 2 to 3 s each on 16 vCPUs (AMD EPYC, Intel Xeon).", "all-electron runs of a free atom in PySCF: a search of its configurations in r²SCAN, and then LDA, PBE0, ωB97M-V, Hartree–Fock, MP2 and CCSD(T), 2 runs (1 atoms): 6 to 20 s each on 16 vCPUs (AMD EPYC, Intel Xeon).", "all-electron runs of the pair at each distance in PySCF: a search of its configurations in r²SCAN, and then LDA, PBE0, ωB97M-V, Hartree–Fock, MP2 and CCSD(T) (2 atoms): 1,590 s on 16 vCPUs (Intel Xeon).", "a search of the pair's configurations, in all-electron Hartree–Fock in PySCF (2 atoms): 165 s on 16 vCPUs (Intel Xeon).", "all-electron r²SCAN single points without spin in PySCF, of the pair and its atoms (2 atoms): 38 s on 16 vCPUs (AMD EPYC)."]}